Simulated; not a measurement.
{"formula": "Mg2ZnS3", "space_group": "Cc", "property": "point defect", "of": {"defect": "S on Zn's site"}, "method": {"name": "HSE06 supercell at one k-point, with the atoms held where r²SCAN left them after a search in PBEsol, and corrected for its size", "program": "VASP 6.6.1, with our DFT code for the band gap and the permittivities, and pydefect 0.10.1 for the correction"}, "notes": ["VASP then ran HSE06 on six of the defect's structures and on the perfect cell, with the atoms held. Those are the states that were stable in r²SCAN or might become so, and the hybrid hasn't tested any other charge. The valence-band top is the perfect cell's highest level, moved by r²SCAN's step from its k-point to the true top, and the gap of 4.1 eV is HSE06's by our DFT code.", "Only the nearest neighbours are listed, so longer bonds may be left out.", "The remaining notes are on the crystal's structure and ground state.", "The gap in r²SCAN is typically 20 to 30% too narrow, by our tests."], "caution": "Some of these results are doubtful; see the notes after them.", "structure": {"cell": {"a": 6.821, "b": 11.833, "c": 6.811, "beta": 109.32}, "sites": [["Mg", "4a", 0, 0.0836, 0], ["Mg", "4a", 0.001, 0.2529, 0.5003], ["Zn", "4a", 0.0017, 0.4187, 0.0016], ["S", "4a", 0.3662, 0.4156, 0.1202], ["S", "4a", 0.3795, 0.2439, 0.6211], ["S", "4a", 0.3816, 0.0777, 0.1346]], "relaxed_in": "r²SCAN", "starting_structure": "a calculated one from the Alexandria database"}, "values": {"host_band_gap_eV": 4.1, "stable_charges": [2, 1, 0, -1, -2], "transition_levels": [{"charges": "+2/+1", "above_valence_band_eV": 0.33, "below_conduction_band_eV": 3.77}, {"charges": "+1/0", "above_valence_band_eV": 1.01, "below_conduction_band_eV": 3.09}, {"charges": "0/-1", "above_valence_band_eV": 2.36, "below_conduction_band_eV": 1.74}, {"charges": "-1/-2", "above_valence_band_eV": 2.45, "below_conduction_band_eV": 1.65}]}, "ground_state": {"method": "r²SCAN", "program": "our DFT code", "energy_above_hull_meV_per_atom": 31, "magnetic_order": "none"}, "notes_on_the_results": {"notes": ["Charges from +4 to −2 were calculated, in a supercell of 48 atoms whose images lie 10.4 Å apart. There, at one mean-value k-point, away from Γ, VASP relaxed 28 defect structures with PBEsol, and then, with r²SCAN, the best at each charge that the defect held. A relaxation stops, often at its first step in the second functional, once it is predicted to gain under 4 meV more in the first or 8 meV in the second, and that gain is counted. One that runs out of steps may have up to 50 meV left. The size correction (after Kumagai and Oba) uses a static permittivity of 7.0.", "As the Fermi level rises through the gap, the defect's charge goes from +2 to +1, then 0, then −1, then −2. (+2/+1) lies 0.33 eV above the valence-band top and 3.77 eV below the conduction-band bottom. (+1/0) lies 1.01 eV above the valence-band top and 3.09 eV below the conduction-band bottom. (0/−1) lies 2.36 eV above the valence-band top and 1.74 eV below the conduction-band bottom. (−1/−2) lies 2.45 eV above the valence-band top and 1.65 eV below the conduction-band bottom.", "Counting from the valence-band top, the study from r²SCAN's energies, in the same gap, has (+2/+1) at 0.38 eV; (+1/0) at 1.06 eV; (0/−1) at 2.32 eV; (−1/−2) at 2.51 eV.", "At a charge of +2, it has 3 S at 2.13 to 2.32 Å, where Zn had 4 S at 2.35 Å (of which 1 S is now 2.71 Å away). At a charge of +1, with one unpaired electron and 89% of the atoms' spin on three S, it has 2 S at 2.13 Å, where Zn had 4 S at 2.35 Å (of which 2 S are now 2.77 to 2.96 Å away), and lies 0.4 Å off the site. At a charge of 0, it has 3 S at 2.25 to 2.58 Å, where Zn had 4 S at 2.35 Å (of which 1 S is now 3.33 Å away), and lies 0.9 Å off the site. At a charge of −1, with one unpaired electron and 80% of the atoms' spin on two S, it has 1 S at 2.12 Å, where Zn had 4 S at 2.35 Å (of which 3 S are now 2.76 to 3.45 Å away), and lies 1.2 Å off the site. At a charge of −2, it has 1 S at 2.14 Å and 2 Mg at 2.49 Å, where Zn had 4 S at 2.35 Å (of which 3 S are now 2.92 to 3.60 Å away), and lies 1.7 Å off the site, and one S atom has moved 1.0 Å away from the defect's site.", "The charge −1 is stable by only 0.05 eV, which is within this method's error, so it may not be stable at all. HSE06 often makes so wide a gap too narrow, by a few tenths of an eV or, in the widest, by over 2 eV, so levels may lie further from one edge or both than is given, and one just inside the true gap may be missed."], "on_the_method": {"known_error": "This sort of defect wasn't checked systematically, but donors' levels deeper than 0.1 eV were 0.3 eV from measured ones on average, and anion vacancies' 0.5 eV."}}, "run_times": {"this_property": ["Our DFT code, r²SCAN single point (12 atoms, 36 k-points): 10 s on 4 vCPUs (Intel Xeon Platinum 8488C).", "Our DFT code, HSE06 single point with band energies (12 atoms, 3×3×3 k-mesh, bands at 2 k-points): 57 s on 16 vCPUs (AMD EPYC).", "Our DFT code, r²SCAN single point with band energies (12 atoms, 80 k-points, bands at 4 k-points): 16 s on 4 vCPUs (Intel Xeon 6975P-C).", "Our DFT code, r²SCAN DFPT Γ-point phonons, permittivity and Born charges with their ground state (12 atoms, 36 k-points, further k-points of its own for the field's response): 44 s on 16 vCPUs (AMD EPYC).", "pydefect, finite-size charge corrections, 33 runs: 2 to 7 s each on 4 vCPUs, summing to 92 s.", "Its runs, timed or not, include those on the perfect crystal, and the semilocal search for the defect's structures."]}}